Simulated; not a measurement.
{"material": "amorphous Sc₀.₅Tb₀.₅O₁.₀₉N₀.₂₇ on InP", "family": "amorphous insulators on silicon, germanium and other cubic channels", "design": {"channel": "InP", "host": "Tb", "guest": "Sc", "share": 0.5, "nitrogen": 0.2}, "what": "one periodic stack of amorphous Sc₀.₅Tb₀.₅O₁.₀₉N₀.₂₇ and InP(001), with two interfaces", "formula": "In48Sc30Tb30N18O75P40", "method": "A stack is periodic, with two abrupt interfaces on InP(001), and has no native oxide, interlayer, hydrogen or fixed charge. Both of the channel's faces end in In. The insulator has just enough extra anions to take the electrons of the faces' cut bonds. The insulator was melted and quenched between the faces by the learned potential PET-MAD, with every mass set to 25 u, under restraints that keep the channel whole, its back bonds free of anions, the anions apart and the film unpolarised. Then r²SCAN relaxed it for up to about eight steps at one k-point, with the channel's inner planes held, and lined up the two sides by the potentials at their atoms. The insulator's edges are medians over 6 cells of the glass alone, which PET-MAD quenched and r²SCAN relaxed. They are from PBE0 with 1/ε∞ of exact exchange, in one snapshot of PET-MAD's zero-point and 300 K vibrations. The channel's edges are HSE06's at r²SCAN's lattice, with the valence edge raised as spin–orbit coupling raises r²SCAN's. The code is our DFT code, but for the channel's lattice and spin–orbit shift and the glass's ε∞, which are VASP's.", "check_against_measurements": {"summary": "This method failed its check, against internal photoemission from one group on 12 channels and photoemission from seven groups on silicon. Between channels, a change in the insulator's conduction edge over the channel's valence edge was 0.68 eV off (root mean square), where 0.5 was allowed and predicting no change gives 0.70. A change of insulator was 0.69 eV off for electrons, against 0.64, and 0.87 for holes, against 0.92. Without silica, both were about twice as far off as predicting no change. Against internal photoemission, the conduction edges of insulators other than silica lay 0.5 eV too low on silicon, on average, and 0.5 eV too high on germanium. Barriers for holes were 0.7 eV too high on average, and Al₂O₃'s and HfO₂'s on silicon 0.9 to 2.3 eV too high. Nine of the alloy channels weren't compared, SiGe among them. The channel's gap, which the barrier for electrons subtracts, is unchecked, as are the density, the permittivity and the bonds.", "properties": {}}, "known_limit": "Where our DFT code holds a lanthanide's 4f shell in the core, it uses pslibrary's PAW files with an added f projector. That projector was set by agreement with VASP, so a repeat in VASP isn't wholly independent.", "caveats": ["The potential feels no long-range field, and it sets where the ions near the interface end up, and so the interface's dipole. Melting eight pairs again in r²SCAN moved their mean barriers by up to 0.7 eV, and the standard errors leave that out.", "A stack has a gap if r²SCAN gives it over 0.3 eV at its one k-point. The others are averaged in, and the mean is unsound if they are the majority.", "The learned potential treated Tb as Y. DFT has Tb with its 4f shell in the core, so the edges leave out any 4f levels.", "By our own rule, a cell is partly crystallised if its cations' strongest Bragg peak is over half a perfect crystal's. Glassy ones have 0.15 to 0.4 of it, and some lie between.", "The hybrid's gaps of these glasses can miss those of real films by about 2 eV either way. Silica's is 9.9 eV against a measured 8.9 (Afanas'ev and Stesmans, 2000)."], "this_stack": {"electron_barrier_ev": 1.927, "hole_barrier_ev": 0.815, "r2scan_gap_at_one_k_point_ev": 1.503}, "mean_of_all_stacks": {"electron_barrier_ev": 1.985, "hole_barrier_ev": 0.758, "percent_with_a_gap": 90.0}, "partly_crystallised": false, "strongest_bragg_peak_of_the_cations": 0.255, "mean_atom_of_the_channel_faces": {"bonds_to_insulator_anions": 2.062, "bonds_to_insulator_cations": 0.125, "bonds_along_the_face": 0.125, "share_with_under_four_bonds": 0.0}, "largest_force_left_ev_angstrom": 0.086, "quench_ps": 13.8, "structure_from_learned_potential": {"lattice_angstrom": [[11.81, 0.0, 0.0], [0.0, 11.81, 0.0], [0.0, 0.0, 33.151]], "sites_fractional": [["In", 0.9825, 0.968, 0.4335], ["In", 0.2832, 0.2954, 0.4481], ["In", 0.9876, 0.4567, 0.4562], ["In", 0.2973, 0.778, 0.4455], ["In", 0.5131, 0.0264, 0.4361], ["In", 0.7625, 0.2459, 0.4464], ["In", 0.5381, 0.5183, 0.4638], ["In", 0.7535, 0.725, 0.4537], ["P", 0.1323, 0.3863, 0.4036], ["P", 0.3717, 0.147, 0.3996], ["P", 0.1376, 0.862, 0.3994], ["P", 0.3986, 0.6238, 0.4069], ["P", 0.6309, 0.3831, 0.4072], ["P", 0.8805, 0.1244, 0.3979], ["P", 0.6344, 0.8685, 0.4048], ["P", 0.8857, 0.6124, 0.4075], ["In", 0.0093, 0.2561, 0.3567], ["In", 0.2514, 0.0049, 0.3564], ["In", 0.9975, 0.7412, 0.3574], ["In", 0.2596, 0.5115, 0.3585], ["In", 0.5099, 0.2633, 0.3572], ["In", 0.7483, 0.9972, 0.3563], ["In", 0.5058, 0.7518, 0.3575], ["In", 0.7524, 0.5028, 0.359], ["P", 0.125, 0.125, 0.3117], ["P", 0.375, 0.375, 0.3117], ["P", 0.125, 0.625, 0.3117], ["P", 0.375, 0.875, 0.3117], ["P", 0.625, 0.125, 0.3117], ["P", 0.875, 0.375, 0.3117], ["P", 0.625, 0.625, 0.3117], ["P", 0.875, 0.875, 0.3117], ["In", 0.0, 0.0, 0.2672], ["In", 0.25, 0.25, 0.2672], ["In", 0.0, 0.5, 0.2672], ["In", 0.25, 0.75, 0.2672], ["In", 0.5, 0.0, 0.2672], ["In", 0.75, 0.25, 0.2672], ["In", 0.5, 0.5, 0.2672], ["In", 0.75, 0.75, 0.2672], ["P", 0.125, 0.375, 0.2226], ["P", 0.375, 0.125, 0.2226], ["P", 0.125, 0.875, 0.2226], ["P", 0.375, 0.625, 0.2226], ["P", 0.625, 0.375, 0.2226], ["P", 0.875, 0.125, 0.2226], ["P", 0.625, 0.875, 0.2226], ["P", 0.875, 0.625, 0.2226], ["In", 0.0, 0.25, 0.1781], ["In", 0.25, 0.0, 0.1781], ["In", 0.0, 0.75, 0.1781], ["In", 0.25, 0.5, 0.1781], ["In", 0.5, 0.25, 0.1781], ["In", 0.75, 0.0, 0.1781], ["In", 0.5, 0.75, 0.1781], ["In", 0.75, 0.5, 0.1781], ["P", 0.125, 0.125, 0.1336], ["P", 0.375, 0.375, 0.1336], ["P", 0.125, 0.625, 0.1336], ["P", 0.375, 0.875, 0.1336], ["P", 0.625, 0.125, 0.1336], ["P", 0.875, 0.375, 0.1336], ["P", 0.625, 0.625, 0.1336], ["P", 0.875, 0.875, 0.1336], ["In", 0.9967, 0.0023, 0.0914], ["In", 0.2449, 0.258, 0.0905], ["In", 0.9893, 0.5066, 0.0863], ["In", 0.2537, 0.7445, 0.0887], ["In", 0.5021, 0.9998, 0.0906], ["In", 0.744, 0.2594, 0.0875], ["In", 0.4959, 0.5055, 0.0863], ["In", 0.749, 0.7452, 0.0863], ["P", 0.1297, 0.3937, 0.0425], ["P", 0.3678, 0.1229, 0.0503], ["P", 0.1199, 0.8712, 0.0505], ["P", 0.3681, 0.6254, 0.0353], ["P", 0.6208, 0.3857, 0.0387], ["P", 0.8836, 0.1374, 0.0449], ["P", 0.6215, 0.878, 0.0429], ["P", 0.8609, 0.6183, 0.0358], ["In", 0.0554, 0.2229, 0.0085], ["In", 0.2316, 0.0062, 0.0073], ["In", 0.0067, 0.753, 0.0017], ["In", 0.2366, 0.5053, 0.9832], ["In", 0.4707, 0.264, 0.006], ["In", 0.7826, 0.9824, 0.0062], ["In", 0.4583, 0.7944, 0.9987], ["In", 0.7101, 0.5229, 0.98], ["Tb", 0.4358, 0.9277, 0.8231], ["Sc", 0.2769, 0.6826, 0.8248], ["O", 0.0497, 0.227, 0.6587], ["O", 0.8993, 0.7025, 0.8076], ["N", 0.8678, 0.9347, 0.8823], ["O", 0.3313, 0.5194, 0.8253], ["N", 0.0815, 0.4013, 0.7283], ["Sc", 0.4345, 0.2216, 0.747], ["O", 0.279, 0.3495, 0.6561], ["Tb", 0.4437, 0.0092, 0.5773], ["Tb", 0.7935, 0.4583, 0.5309], ["O", 0.8164, 0.0279, 0.6305], ["Tb", 0.6262, 0.9157, 0.6512], ["O", 0.2039, 0.2374, 0.8884], ["O", 0.062, 0.5214, 0.5093], ["Sc", 0.9124, 0.3631, 0.7168], ["Sc", 0.7422, 0.2269, 0.937], ["N", 0.6659, 0.619, 0.4969], ["O", 0.5271, 0.5566, 0.8718], ["Tb", 0.0766, 0.5571, 0.6861], ["Tb", 0.7072, 0.7088, 0.5702], ["Sc", 0.9537, 0.9106, 0.5243], ["O", 0.4977, 0.8024, 0.6834], ["O", 0.3805, 0.4157, 0.4833], ["O", 0.872, 0.2468, 0.8332], ["Sc", 0.0434, 0.744, 0.7635], ["Sc", 0.1661, 0.0208, 0.5942], ["O", 0.8812, 0.2119, 0.7442], ["O", 0.8059, 0.8664, 0.5552], ["O", 0.3028, 0.8745, 0.9746], ["O", 0.8653, 0.8726, 0.4715], ["Sc", 0.3041, 0.2213, 0.9381], ["Sc", 0.6469, 0.0429, 0.7636], ["Sc", 0.0129, 0.179, 0.5095], ["N", 0.4413, 0.5272, 0.6255], ["Tb", 0.5427, 0.2283, 0.5185], ["O", 0.6981, 0.5262, 0.5994], ["O", 0.7255, 0.7177, 0.8729], ["Tb", 0.7323, 0.8575, 0.8282], ["O", 0.3157, 0.1209, 0.7267], ["Sc", 0.7874, 0.4055, 0.6312], ["O", 0.4922, 0.109, 0.7999], ["Tb", 0.7482, 0.2916, 0.788], ["O", 0.0728, 0.0882, 0.7314], ["O", 0.1493, 0.699, 0.8638], ["Sc", 0.3083, 0.8767, 0.9134], ["O", 0.6566, 0.6375, 0.7929], ["Tb", 0.5154, 0.5167, 0.8057], ["N", 0.6351, 0.1283, 0.4683], ["O", 0.7202, 0.6891, 0.7146], ["N", 0.9143, 0.8947, 0.9733], ["O", 0.3671, 0.0238, 0.8903], ["O", 0.6543, 0.1608, 0.8867], ["O", 0.255, 0.7105, 0.5007], ["Tb", 0.7669, 0.1586, 0.5871], ["Sc", 0.2601, 0.0356, 0.494], ["O", 0.0446, 0.9667, 0.6426], ["O", 0.4816, 0.2866, 0.6905], ["N", 0.2612, 0.6139, 0.677], ["Tb", 0.0182, 0.2972, 0.8684], ["Tb", 0.5526, 0.7255, 0.896], ["O", 0.0465, 0.9006, 0.7912], ["O", 0.2158, 0.3869, 0.5673], ["N", 0.2967, 0.1248, 0.6067], ["Sc", 0.4097, 0.2239, 0.6348], ["O", 0.5303, 0.0828, 0.6389], ["O", 0.625, 0.3885, 0.5338], ["O", 0.8745, 0.4974, 0.6731], ["O", 0.386, 0.1352, 0.5183], ["Tb", 0.9985, 0.0255, 0.9312], ["O", 0.7603, 0.7828, 0.6319], ["O", 0.1472, 0.3774, 0.8279], ["Tb", 0.1834, 0.2524, 0.7042], ["O", 0.04, 0.1043, 0.8485], ["O", 0.5919, 0.8872, 0.7823], ["Tb", 0.5482, 0.024, 0.9236], ["Sc", 0.2901, 0.6965, 0.732], ["Sc", 0.9071, 0.8735, 0.6126], ["O", 0.3594, 0.7962, 0.7803], ["Tb", 0.4026, 0.4654, 0.6916], ["O", 0.6198, 0.2116, 0.747], ["O", 0.1072, 0.6346, 0.967], ["N", 0.1494, 0.1259, 0.9677], ["N", 0.5987, 0.356, 0.829], ["Sc", 0.2801, 0.2307, 0.5549], ["O", 0.2291, 0.625, 0.5752], ["O", 0.063, 0.0195, 0.4886], ["O", 0.9741, 0.4756, 0.8838], ["O", 0.2201, 0.4836, 0.9165], ["O", 0.0892, 0.1657, 0.5644], ["Tb", 0.7173, 0.9983, 0.5088], ["O", 0.8733, 0.0822, 0.532], ["Sc", 0.2767, 0.401, 0.8679], ["Tb", 0.0263, 0.6339, 0.5809], ["N", 0.2652, 0.9595, 0.5465], ["N", 0.7777, 0.0409, 0.8041], ["O", 0.8967, 0.1827, 0.9165], ["Tb", 0.5601, 0.7408, 0.7417], ["O", 0.4376, 0.294, 0.5788], ["O", 0.267, 0.0147, 0.8127], ["O", 0.8613, 0.6172, 0.5557], ["Sc", 0.5252, 0.2108, 0.8467], ["O", 0.6856, 0.0176, 0.7051], ["Sc", 0.8404, 0.6712, 0.6708], ["O", 0.8171, 0.4458, 0.7612], ["Tb", 0.8116, 0.7953, 0.927], ["O", 0.4528, 0.1555, 0.9558], ["Sc", 0.1295, 0.8209, 0.6568], ["O", 0.5888, 0.9071, 0.8678], ["O", 0.945, 0.6643, 0.7247], ["O", 0.1873, 0.2146, 0.494], ["O", 0.0822, 0.4923, 0.6235], ["O", 0.4921, 0.8507, 0.9404], ["O", 0.3774, 0.7814, 0.8672], ["N", 0.8912, 0.3242, 0.4858], ["O", 0.328, 0.3573, 0.7502], ["O", 0.1439, 0.9379, 0.8971], ["N", 0.6934, 0.3945, 0.9359], ["O", 0.8205, 0.2648, 0.67], ["Sc", 0.0852, 0.5929, 0.9071], ["Tb", 0.8468, 0.5881, 0.8578], ["Tb", 0.4068, 0.7215, 0.6333], ["Sc", 0.5536, 0.4263, 0.5916], ["O", 0.3342, 0.3502, 0.9761], ["Tb", 0.6448, 0.1932, 0.6805], ["Tb", 0.9348, 0.1033, 0.68], ["O", 0.5278, 0.8366, 0.5966], ["O", 0.1638, 0.822, 0.7184], ["O", 0.3698, 0.9339, 0.4622], ["Tb", 0.0231, 0.8404, 0.8555], ["Sc", 0.1926, 0.4521, 0.7762], ["Tb", 0.2107, 0.9805, 0.7519], ["Sc", 0.2041, 0.0761, 0.8621], ["Tb", 0.0576, 0.3183, 0.603], ["O", 0.2602, 0.8402, 0.6188], ["O", 0.4465, 0.589, 0.7426], ["Tb", 0.9608, 0.0904, 0.7868], ["O", 0.9432, 0.6987, 0.8989], ["O", 0.8732, 0.3377, 0.5836], ["N", 0.9901, 0.7241, 0.6426], ["Tb", 0.2386, 0.5271, 0.5171], ["N", 0.0488, 0.8319, 0.5661], ["O", 0.4225, 0.3082, 0.8849], ["O", 0.6658, 0.6784, 0.9528], ["Sc", 0.2201, 0.7973, 0.5544], ["Sc", 0.803, 0.6154, 0.7598], ["N", 0.6214, 0.0876, 0.5547], ["Sc", 0.2656, 0.4924, 0.6155], ["O", 0.6475, 0.3051, 0.622], ["Sc", 0.5698, 0.4098, 0.8916], ["Sc", 0.8147, 0.0972, 0.8623], ["N", 0.175, 0.6323, 0.772], ["O", 0.6924, 0.0796, 0.9634]]}, "structure_after_r2scan": {"lattice_angstrom": [[11.81, 0.0, 0.0], [0.0, 11.81, 0.0], [0.0, 0.0, 33.151]], "sites_fractional": [["In", 0.9781, 0.962, 0.4325], ["In", 0.2771, 0.2894, 0.4469], ["In", 0.9824, 0.4522, 0.4559], ["In", 0.2945, 0.7713, 0.4443], ["In", 0.5068, 0.0223, 0.4349], ["In", 0.7602, 0.241, 0.4452], ["In", 0.5418, 0.5018, 0.4693], ["In", 0.747, 0.723, 0.452], ["P", 0.1288, 0.3862, 0.4031], ["P", 0.3683, 0.1446, 0.3981], ["P", 0.135, 0.8582, 0.3989], ["P", 0.3993, 0.617, 0.4073], ["P", 0.6295, 0.3808, 0.4072], ["P", 0.8802, 0.1212, 0.397], ["P", 0.6306, 0.866, 0.4039], ["P", 0.8832, 0.6103, 0.4074], ["In", 0.0086, 0.255, 0.3568], ["In", 0.2484, 0.0018, 0.3565], ["In", 0.9955, 0.7388, 0.3574], ["In", 0.2593, 0.5118, 0.3592], ["In", 0.5085, 0.2622, 0.3574], ["In", 0.7463, 0.9953, 0.3564], ["In", 0.5014, 0.7475, 0.358], ["In", 0.7504, 0.5015, 0.3593], ["P", 0.125, 0.125, 0.3117], ["P", 0.375, 0.375, 0.3117], ["P", 0.125, 0.625, 0.3117], ["P", 0.375, 0.875, 0.3117], ["P", 0.625, 0.125, 0.3117], ["P", 0.875, 0.375, 0.3117], ["P", 0.625, 0.625, 0.3117], ["P", 0.875, 0.875, 0.3117], ["In", 0.0, 0.0, 0.2672], ["In", 0.25, 0.25, 0.2672], ["In", 0.0, 0.5, 0.2672], ["In", 0.25, 0.75, 0.2672], ["In", 0.5, 0.0, 0.2672], ["In", 0.75, 0.25, 0.2672], ["In", 0.5, 0.5, 0.2672], ["In", 0.75, 0.75, 0.2672], ["P", 0.125, 0.375, 0.2226], ["P", 0.375, 0.125, 0.2226], ["P", 0.125, 0.875, 0.2226], ["P", 0.375, 0.625, 0.2226], ["P", 0.625, 0.375, 0.2226], ["P", 0.875, 0.125, 0.2226], ["P", 0.625, 0.875, 0.2226], ["P", 0.875, 0.625, 0.2226], ["In", 0.0, 0.25, 0.1781], ["In", 0.25, 0.0, 0.1781], ["In", 0.0, 0.75, 0.1781], ["In", 0.25, 0.5, 0.1781], ["In", 0.5, 0.25, 0.1781], ["In", 0.75, 0.0, 0.1781], ["In", 0.5, 0.75, 0.1781], ["In", 0.75, 0.5, 0.1781], ["P", 0.125, 0.125, 0.1336], ["P", 0.375, 0.375, 0.1336], ["P", 0.125, 0.625, 0.1336], ["P", 0.375, 0.875, 0.1336], ["P", 0.625, 0.125, 0.1336], ["P", 0.875, 0.375, 0.1336], ["P", 0.625, 0.625, 0.1336], ["P", 0.875, 0.875, 0.1336], ["In", 0.9973, 0.0015, 0.091], ["In", 0.2465, 0.2561, 0.0901], ["In", 0.9903, 0.5049, 0.0857], ["In", 0.2539, 0.744, 0.0882], ["In", 0.5033, 0.9988, 0.0903], ["In", 0.7451, 0.2578, 0.0873], ["In", 0.4953, 0.5049, 0.0858], ["In", 0.7502, 0.7428, 0.0857], ["P", 0.1306, 0.3899, 0.0416], ["P", 0.3679, 0.1203, 0.0495], ["P", 0.1183, 0.869, 0.0497], ["P", 0.3655, 0.6219, 0.0346], ["P", 0.6195, 0.3825, 0.0386], ["P", 0.883, 0.1346, 0.0437], ["P", 0.6215, 0.8754, 0.0425], ["P", 0.86, 0.6134, 0.035], ["In", 0.056, 0.2188, 0.007], ["In", 0.2309, 0.0042, 0.0067], ["In", 0.007, 0.7471, 0.0009], ["In", 0.2339, 0.4995, 0.9818], ["In", 0.4697, 0.261, 0.0048], ["In", 0.7843, 0.9766, 0.0054], ["In", 0.4584, 0.7904, 0.999], ["In", 0.704, 0.5129, 0.9792], ["Tb", 0.4286, 0.918, 0.823], ["Sc", 0.27, 0.6726, 0.8234], ["O", 0.0432, 0.2189, 0.6567], ["O", 0.8938, 0.6957, 0.8056], ["N", 0.8592, 0.9245, 0.8812], ["O", 0.3254, 0.51, 0.8237], ["N", 0.0742, 0.3923, 0.7262], ["Sc", 0.4285, 0.2124, 0.7453], ["O", 0.2752, 0.3415, 0.6539], ["Tb", 0.4412, 0.0016, 0.5756], ["Tb", 0.7867, 0.4566, 0.5303], ["O", 0.8067, 0.0157, 0.6299], ["Tb", 0.6199, 0.9037, 0.6498], ["O", 0.2002, 0.2282, 0.8867], ["O", 0.055, 0.5173, 0.5091], ["Sc", 0.9052, 0.3553, 0.7135], ["Sc", 0.738, 0.2165, 0.9349], ["N", 0.6634, 0.621, 0.4966], ["O", 0.5202, 0.5451, 0.8707], ["Tb", 0.0729, 0.5517, 0.6848], ["Tb", 0.6969, 0.7043, 0.5676], ["Sc", 0.9469, 0.905, 0.5229], ["O", 0.4888, 0.7915, 0.681], ["O", 0.372, 0.4083, 0.4824], ["O", 0.8786, 0.2342, 0.8289], ["Sc", 0.0364, 0.7343, 0.7623], ["Sc", 0.1619, 0.014, 0.5937], ["O", 0.874, 0.2024, 0.7403], ["O", 0.8, 0.8614, 0.5539], ["O", 0.3031, 0.8717, 0.9748], ["O", 0.8595, 0.8688, 0.4698], ["Sc", 0.3061, 0.2187, 0.9362], ["Sc", 0.638, 0.0347, 0.7632], ["Sc", 0.0083, 0.1726, 0.508], ["N", 0.4367, 0.5177, 0.6227], ["Tb", 0.5339, 0.2217, 0.5153], ["O", 0.6915, 0.5127, 0.5927], ["O", 0.7211, 0.7057, 0.8726], ["Tb", 0.7261, 0.8451, 0.8266], ["O", 0.3111, 0.1103, 0.7258], ["Sc", 0.7749, 0.3953, 0.6283], ["O", 0.486, 0.1008, 0.7991], ["Tb", 0.7449, 0.2825, 0.7862], ["O", 0.0692, 0.0799, 0.7295], ["O", 0.1397, 0.6885, 0.8605], ["Sc", 0.306, 0.8688, 0.9138], ["O", 0.652, 0.6331, 0.792], ["Tb", 0.5108, 0.5089, 0.8044], ["N", 0.6307, 0.1241, 0.4658], ["O", 0.7147, 0.6849, 0.7134], ["N", 0.9149, 0.8881, 0.9723], ["O", 0.3648, 0.0149, 0.8892], ["O", 0.6519, 0.1518, 0.8847], ["O", 0.2483, 0.7061, 0.4993], ["Tb", 0.7602, 0.1476, 0.5861], ["Sc", 0.2518, 0.028, 0.4921], ["O", 0.0368, 0.9587, 0.641], ["O", 0.4754, 0.2751, 0.6889], ["N", 0.2587, 0.6048, 0.6752], ["Tb", 0.0153, 0.2879, 0.8689], ["Tb", 0.5474, 0.7145, 0.8956], ["O", 0.0406, 0.8927, 0.7889], ["O", 0.2073, 0.38, 0.5653], ["N", 0.2926, 0.1191, 0.605], ["Sc", 0.407, 0.2188, 0.6317], ["O", 0.5265, 0.0732, 0.636], ["O", 0.6048, 0.3974, 0.5243], ["O", 0.863, 0.4881, 0.67], ["O", 0.3776, 0.1295, 0.5148], ["Tb", 0.997, 0.0194, 0.9308], ["O", 0.754, 0.7716, 0.6299], ["O", 0.1419, 0.3651, 0.8261], ["Tb", 0.1795, 0.2425, 0.702], ["O", 0.032, 0.0833, 0.8506], ["O", 0.5832, 0.8794, 0.7819], ["Tb", 0.5467, 0.014, 0.9225], ["Sc", 0.2844, 0.687, 0.7305], ["Sc", 0.9001, 0.8635, 0.6109], ["O", 0.3518, 0.7874, 0.7791], ["Tb", 0.3977, 0.4573, 0.6899], ["O", 0.6141, 0.2031, 0.7458], ["O", 0.1061, 0.6294, 0.9655], ["N", 0.1503, 0.1225, 0.9657], ["N", 0.5947, 0.3463, 0.828], ["Sc", 0.2719, 0.2237, 0.5527], ["O", 0.2293, 0.6193, 0.5742], ["O", 0.0569, 0.013, 0.4873], ["O", 0.9707, 0.467, 0.8832], ["O", 0.2148, 0.4743, 0.9148], ["O", 0.0849, 0.1582, 0.563], ["Tb", 0.7121, 0.9919, 0.5057], ["O", 0.8654, 0.0776, 0.5298], ["Sc", 0.271, 0.3918, 0.8658], ["Tb", 0.0219, 0.6269, 0.5787], ["N", 0.259, 0.9543, 0.545], ["N", 0.7728, 0.0326, 0.8026], ["O", 0.893, 0.1767, 0.9146], ["Tb", 0.5527, 0.7349, 0.7401], ["O", 0.4296, 0.2878, 0.5752], ["O", 0.258, 0.0052, 0.8126], ["O", 0.8557, 0.6144, 0.5543], ["Sc", 0.5212, 0.2008, 0.8457], ["O", 0.6709, 0.0047, 0.7048], ["Sc", 0.8342, 0.6617, 0.6692], ["O", 0.8085, 0.4375, 0.758], ["Tb", 0.807, 0.7863, 0.927], ["O", 0.4537, 0.1514, 0.9542], ["Sc", 0.1219, 0.8153, 0.6557], ["O", 0.583, 0.8942, 0.8668], ["O", 0.9378, 0.656, 0.723], ["O", 0.1788, 0.2088, 0.4917], ["O", 0.0786, 0.4857, 0.6223], ["O", 0.4892, 0.8418, 0.9401], ["O", 0.3693, 0.7712, 0.867], ["N", 0.8869, 0.3189, 0.4851], ["O", 0.3206, 0.3476, 0.7479], ["O", 0.1428, 0.9264, 0.898], ["N", 0.6864, 0.3838, 0.9351], ["O", 0.8125, 0.2542, 0.6654], ["Sc", 0.0806, 0.586, 0.9057], ["Tb", 0.8448, 0.5807, 0.8559], ["Tb", 0.3958, 0.7126, 0.6306], ["Sc", 0.543, 0.4203, 0.5874], ["O", 0.3362, 0.3481, 0.9738], ["Tb", 0.6383, 0.1808, 0.6788], ["Tb", 0.9294, 0.0945, 0.6788], ["O", 0.5216, 0.8276, 0.5941], ["O", 0.1568, 0.8099, 0.7169], ["O", 0.3638, 0.9293, 0.46], ["Tb", 0.0196, 0.8379, 0.854], ["Sc", 0.1852, 0.4406, 0.7743], ["Tb", 0.2055, 0.969, 0.751], ["Sc", 0.2006, 0.0657, 0.8628], ["Tb", 0.0475, 0.3125, 0.601], ["O", 0.2504, 0.8361, 0.617], ["O", 0.441, 0.581, 0.7416], ["Tb", 0.9578, 0.086, 0.7855], ["O", 0.939, 0.6911, 0.8978], ["O", 0.8633, 0.3307, 0.5813], ["N", 0.9841, 0.7157, 0.6414], ["Tb", 0.2343, 0.5213, 0.5155], ["N", 0.0415, 0.8245, 0.5643], ["O", 0.4172, 0.2986, 0.8836], ["O", 0.6579, 0.6675, 0.9527], ["Sc", 0.2131, 0.7925, 0.5528], ["Sc", 0.7966, 0.6081, 0.7581], ["N", 0.6141, 0.0822, 0.552], ["Sc", 0.2593, 0.4827, 0.6136], ["O", 0.6343, 0.2972, 0.6187], ["Sc", 0.5637, 0.3994, 0.8907], ["Sc", 0.8147, 0.086, 0.8608], ["N", 0.1686, 0.6213, 0.7698], ["O", 0.6944, 0.0679, 0.9611]]}, "definitions": "The barrier for holes is the channel's valence edge less the insulator's, and that for electrons is the insulator's conduction edge less the channel's. By our own rule, the glass's valence edge passes over one filled level for every 20 anions, which in oxides usually puts it 0.2 to 0.7 eV under the highest, and with nitrogen can put it further. Its conduction edge passes over up to as many empty levels that are spread over fewer than ten atoms.", "run_times": ["r²SCAN and HSE06 on the channel's crystal in our DFT code (8 atoms): 28 s on 16 vCPUs (AMD EPYC).", "melt, quench and vibrations of the glass with PET-MAD, 6 runs (104 atoms): 1,867 to 4,102 s each on 4 vCPUs (AMD EPYC).", "r²SCAN relaxation of the glass in our DFT code, 6 runs (104 atoms): 170 to 653 s each on 16 vCPUs (AMD EPYC, Intel Xeon).", "levels of the glass in our DFT code, once with HSE06 and twice with dielectric-dependent PBE0, 6 runs (104 atoms): 413 to 1,219 s each on 16 vCPUs (Intel Xeon).", "melt and quench of the insulator on the channel with PET-MAD, 10 runs (241 atoms): 643 to 1,554 s each on 16 vCPUs (AMD EPYC, Intel Xeon).", "r²SCAN relaxation of the stack in our DFT code, 10 runs (241 atoms): 414 to 930 s each on 16 vCPUs (Intel Xeon)."]}